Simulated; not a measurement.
{"series": "Responses to fields and strains: HfO2 with 2n Al on cation sites and n anion vacancies, in a cell of 32 formula units, as a (001) film at 0% strain", "what_changes": "the number n", "about": "These values are gathered from the members' own records, and the series may have further members that aren't given here. A pair of members is compared in the methods that have both. The methods disagree on it if two put it in opposite orders, each by more than any stated margin, and it's otherwise too close to tell if one is within that margin. Signs are counted likewise. A percentage is null where the mean size is within the margin. Agreement between methods doesn't show that they're right.", "quantities": [{"quantity": "the polar phase's static permittivity normal to the film", "methods_and_checks": ["DFT, for one domain at 0 K, from structures that the learned potential PET-MAD proposed. Each functional has its own relaxations. Against measurements, the static permittivity of stress-free cells in r²SCAN+rVV10 had errors of −31 to +145% (8 values) in HfO2 and its alloys and −11 to +27% (6 values) in ZrO2 and its alloys."], "members": [{"member": "n = 0 (Hf32O64)", "r²SCAN+rVV10": 21.3, "r²SCAN": 22.0, "PBEsol": 22.2, "LDA": 20.9}, {"member": "n = 1 (Hf30Al2O63)", "r²SCAN+rVV10": 26.5, "r²SCAN": 25.9, "PBEsol": 27.5, "LDA": 25.6}, {"member": "n = 2 (Hf28Al4O62)", "note": "Its own record lists a doubt. Of two searches for the stress-free polar phase, before any neutral vacancy was added, the less distorted cell was kept, which lay 17% of the way to another phase or variant. The other, at 26%, was 27 meV per formula unit lower in r²SCAN+rVV10.", "r²SCAN+rVV10": 27.7, "r²SCAN": 29.0, "PBEsol": 28.8, "LDA": 25.3}], "agreement": {"margin": 0.3, "all methods": {"on_each_member's_sign": {"agree": 3, "disagree": 0}, "on_each_pair's_order": {"agree": 2, "disagree": 0, "too_close_to_tell": 1}}, "r²SCAN against r²SCAN+rVV10": {"on_each_member's_sign": {"agree": 3, "disagree": 0}, "on_each_pair's_order": {"agree": 3, "disagree": 0}, "mean_difference": 0.467, "mean_absolute_difference_as_percent_of_the_mean_size": 3.4, "mean_absolute_difference_in_changes_between_members_as_percent_of_their_mean_size": 29.7}, "PBEsol against r²SCAN+rVV10": {"on_each_member's_sign": {"agree": 3, "disagree": 0}, "on_each_pair's_order": {"agree": 3, "disagree": 0}, "mean_difference": 1.0, "mean_absolute_difference_as_percent_of_the_mean_size": 4.0, "mean_absolute_difference_in_changes_between_members_as_percent_of_their_mean_size": 3.1}, "LDA against r²SCAN+rVV10": {"on_each_member's_sign": {"agree": 3, "disagree": 0}, "on_each_pair's_order": {"agree": 2, "disagree": 0, "too_close_to_tell": 1}, "mean_difference": -1.23, "mean_absolute_difference_as_percent_of_the_mean_size": 4.9, "mean_absolute_difference_in_changes_between_members_as_percent_of_their_mean_size": 31.2}}}, {"quantity": "the polar phase's e33, in C/m²", "methods_and_checks": ["DFT, for one domain at 0 K, from structures that the learned potential PET-MAD proposed. Each functional has its own relaxations. Signs are for an axis along the polarisation, as counted from the fluorite structure. This quantity wasn't checked against measurements in HfO2 or ZrO2."], "members": [{"member": "n = 0 (Hf32O64)", "r²SCAN+rVV10": -1.4, "r²SCAN": -1.28, "PBEsol": -1.34, "LDA": -1.47}, {"member": "n = 1 (Hf30Al2O63)", "r²SCAN+rVV10": -1.43, "r²SCAN": -1.19, "PBEsol": -1.42, "LDA": -1.25}, {"member": "n = 2 (Hf28Al4O62)", "note": "Its own record lists a doubt. Of two searches for the stress-free polar phase, before any neutral vacancy was added, the less distorted cell was kept, which lay 17% of the way to another phase or variant. The other, at 26%, was 27 meV per formula unit lower in r²SCAN+rVV10.", "r²SCAN": -2.39, "PBEsol": -2.34, "LDA": -2.0}]}, {"quantity": "the polar phase's d33 with its plane clamped, in pm/V", "methods_and_checks": ["DFT, for one domain at 0 K, from structures that the learned potential PET-MAD proposed. Each functional has its own relaxations. Signs are for an axis along the polarisation, as counted from the fluorite structure. This quantity wasn't checked against measurements in HfO2 or ZrO2."], "members": [{"member": "n = 0 (Hf32O64)", "r²SCAN+rVV10": -3.42, "r²SCAN": -3.11, "PBEsol": -3.42, "LDA": -3.64}, {"member": "n = 1 (Hf30Al2O63)", "r²SCAN+rVV10": -3.88, "r²SCAN": -3.02, "PBEsol": -4.12, "LDA": -3.08}, {"member": "n = 2 (Hf28Al4O62)", "note": "Its own record lists a doubt. Of two searches for the stress-free polar phase, before any neutral vacancy was added, the less distorted cell was kept, which lay 17% of the way to another phase or variant. The other, at 26%, was 27 meV per formula unit lower in r²SCAN+rVV10. The polar phase's softest strain has a modulus of 47 GPa in r²SCAN+rVV10, 33 GPa in r²SCAN, 44 GPa in PBEsol and 56 GPa in LDA, so the constants d that involve it are uncertain.", "r²SCAN": -7.25, "PBEsol": -7.05, "LDA": -5.47}]}, {"quantity": "the tetragonal phase's static permittivity normal to the film, with its fourfold axis in the film's plane", "methods_and_checks": ["DFT, for one domain at 0 K, from structures that the learned potential PET-MAD proposed. Each functional has its own relaxations. Against measurements, the static permittivity of stress-free cells in r²SCAN+rVV10 had errors of −31 to +145% (8 values) in HfO2 and its alloys and −11 to +27% (6 values) in ZrO2 and its alloys."], "members": [{"member": "n = 0 (Hf32O64)", "r²SCAN+rVV10": 127.6, "r²SCAN": 194.8, "PBEsol": 144.3, "LDA": 93.1}, {"member": "n = 1 (Hf30Al2O63)", "note": "In every method the tetragonal cell has distorted with the cell's own period, and only 46% of the Hf and Zr that could have eight bonds keep them. That can halve its permittivity.", "r²SCAN+rVV10": 32.5, "r²SCAN": 34.1, "PBEsol": 35.1, "LDA": 32.2}, {"member": "n = 2 (Hf28Al4O62)", "note": "In every method the tetragonal cell has distorted with the cell's own period, and only 38% of the Hf and Zr that could have eight bonds keep them. That can halve its permittivity.", "r²SCAN+rVV10": 25.3, "r²SCAN": 52.5, "PBEsol": 26.5, "LDA": 24.7}], "agreement": {"margin": 0.9, "all methods": {"on_each_member's_sign": {"agree": 3, "disagree": 0}, "on_each_pair's_order": {"agree": 2, "disagree": 1}}, "r²SCAN against r²SCAN+rVV10": {"on_each_member's_sign": {"agree": 3, "disagree": 0}, "on_each_pair's_order": {"agree": 2, "disagree": 1}, "mean_difference": 32.0, "mean_absolute_difference_as_percent_of_the_mean_size": 51.8, "mean_absolute_difference_in_changes_between_members_as_percent_of_their_mean_size": 64.1}, "PBEsol against r²SCAN+rVV10": {"on_each_member's_sign": {"agree": 3, "disagree": 0}, "on_each_pair's_order": {"agree": 3, "disagree": 0}, "mean_difference": 6.83, "mean_absolute_difference_as_percent_of_the_mean_size": 11.1, "mean_absolute_difference_in_changes_between_members_as_percent_of_their_mean_size": 15.2}, "LDA against r²SCAN+rVV10": {"on_each_member's_sign": {"agree": 3, "disagree": 0}, "on_each_pair's_order": {"agree": 3, "disagree": 0}, "mean_difference": -11.8, "mean_absolute_difference_as_percent_of_the_mean_size": 19.1, "mean_absolute_difference_in_changes_between_members_as_percent_of_their_mean_size": 33.4}}}, {"quantity": "the monoclinic phase's static permittivity normal to the film, with its long axis (when stress-free) along the film's normal and its twofold axis in the film's plane", "methods_and_checks": ["DFT, for one domain at 0 K, from structures that the learned potential PET-MAD proposed. Each functional has its own relaxations. Against measurements, the static permittivity of stress-free cells in r²SCAN+rVV10 had errors of −31 to +145% (8 values) in HfO2 and its alloys and −11 to +27% (6 values) in ZrO2 and its alloys."], "members": [{"member": "n = 0 (Hf32O64)", "r²SCAN+rVV10": 14.5, "r²SCAN": 14.9, "PBEsol": 15.2, "LDA": 14.5}, {"member": "n = 1 (Hf30Al2O63)", "r²SCAN+rVV10": 14.6, "r²SCAN": 14.9, "PBEsol": 15.3, "LDA": 14.7}, {"member": "n = 2 (Hf28Al4O62)", "r²SCAN+rVV10": 14.5, "r²SCAN": 14.9, "PBEsol": 15.1, "LDA": 14.4}], "agreement": {"margin": 0.2, "all methods": {"on_each_member's_sign": {"agree": 3, "disagree": 0}, "on_each_pair's_order": {"agree": 0, "disagree": 0, "too_close_to_tell": 3}}, "r²SCAN against r²SCAN+rVV10": {"on_each_member's_sign": {"agree": 3, "disagree": 0}, "on_each_pair's_order": {"agree": 0, "disagree": 0, "too_close_to_tell": 3}, "mean_difference": 0.367, "mean_absolute_difference_as_percent_of_the_mean_size": 2.5, "mean_absolute_difference_in_changes_between_members_as_percent_of_their_mean_size": null}, "PBEsol against r²SCAN+rVV10": {"on_each_member's_sign": {"agree": 3, "disagree": 0}, "on_each_pair's_order": {"agree": 0, "disagree": 0, "too_close_to_tell": 3}, "mean_difference": 0.667, "mean_absolute_difference_as_percent_of_the_mean_size": 4.6, "mean_absolute_difference_in_changes_between_members_as_percent_of_their_mean_size": null}, "LDA against r²SCAN+rVV10": {"on_each_member's_sign": {"agree": 3, "disagree": 0}, "on_each_pair's_order": {"agree": 0, "disagree": 0, "too_close_to_tell": 3}, "mean_difference": 0.0, "mean_absolute_difference_as_percent_of_the_mean_size": 0.5, "mean_absolute_difference_in_changes_between_members_as_percent_of_their_mean_size": null}}}]}